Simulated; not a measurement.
{"formula": "La7BiSb2N2", "space_group": "I4/mmm", "property": "Bader charges", "method": {"name": "r²SCAN+rVV10, with Bader's analysis of the density", "program": "our DFT code", "known_error": "In our tests on over 100 crystals, our DFT code's and VASP's mean charges of an element differed by 0.01 e in the median, and by about 0.3 e at most, in perchlorates, where our DFT code's match a calculation with all the electrons."}, "notes": ["Sites are numbered by element in the order of the structure's list, and are given only where an element's atoms differ by 0.05 e or more.", "A Bader charge is not an oxidation state: in a salt it's usually smaller, and in an alloy it also counts how the atoms share the space.", "Our own script averages the atoms' charges, and gives any maximum of the density on a bond between two like atoms of a non-metal or metalloid to those atoms.", "Electrons between the atoms, as in an electride, count as an atom's unless the density has a maximum there.", "The values leave out spin–orbit coupling."], "structure": {"cell": {"a": 5.022, "c": 26.704}, "sites": [["La", "2a", 0, 0, 0], ["La", "4e", 0, 0, 0.1934], ["La", "8g", 0, 0.5, 0.0915], ["Bi", "2b", 0, 0, 0.5], ["Sb", "4e", 0, 0, 0.3189], ["N", "4e", 0, 0, 0.1021]], "relaxed_in": "r²SCAN+rVV10", "starting_structure": "a calculated one from the Alexandria database"}, "values": {"mean_charges_e": {"La": 1.3, "Bi": -1.77, "Sb": -1.84, "N": -1.81}, "charges_of_unlike_sites_e": {"La1": 0.95, "La2": 1.55, "La3": 1.25}, "mean_basin_volumes_Å3": {"La": 24.4, "Bi": 40.4, "Sb": 48.5, "N": 14.3}}, "ground_state": {"method": "r²SCAN+rVV10", "program": "our DFT code", "energy_above_hull_meV_per_atom": 49, "magnetic_order": "none"}, "run_times": {"this_property": ["Our DFT code, r²SCAN+rVV10 single point with Bader charges (12 atoms, 256 k-points): 47 s on 4 vCPUs (AMD EPYC)."]}}